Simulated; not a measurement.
{"formula": "YCuTe2", "space_group": "P3m1", "property": "lattice thermal conductivity", "of": {"temperature_K": 600}, "method": {"name": "the phonons' Boltzmann equation with three-phonon, four-phonon and isotope scattering, and wave-like tunnelling between branches, on forces from r²SCAN+rVV10", "program": "The DFT code, phono3py 4.13 and FourPhonon 1.3, with our own scripts for the force constants", "known_error": "In our tests near 300 K, some in PBEsol, crystals that were too anharmonic for this method or had imaginary modes came out at 0.3 to 4 times the measured value."}, "notes": ["The crystal is taken as perfectly ordered, and any mixing of its elements on one kind of site, as in a solid solution, would usually lower the conductivity, and greatly if their masses differ widely.", "An element's sites are numbered in the order in which the structure lists them.", "Wavevectors q are in the reciprocal axes of the conventional cell.", "The values leave out spin–orbit coupling.", "The remaining notes are on the crystal's structure and ground state.", "r²SCAN+rVV10 puts Cu's and Ag's filled d levels too high, so such a compound's gap is typically 0.6 to 1.1 eV too narrow, and can close.", "With spin–orbit coupling a gap in r²SCAN+rVV10 is usually too narrow, so it needn't be nearer the real one than the gap without."], "caution": "Some of these results are doubtful; see the notes after them.", "structure": {"cell": {"a": 4.323, "c": 6.856}, "sites": [["Y", "1a", 0, 0, 0], ["Cu", "1b", "1/3", "2/3", 0.3732], ["Te", "1b", "1/3", "2/3", 0.7523], ["Te", "1c", "2/3", "1/3", 0.2771]], "relaxed_in": "r²SCAN+rVV10", "starting_structure": "a calculated one from the Open Quantum Materials Database"}, "values": {"conductivity_W_per_m_K": null}, "ground_state": {"method": "r²SCAN+rVV10", "program": "dft", "energy_above_hull_meV_per_atom": 29, "magnetic_order": "none"}, "notes_on_the_results": {"notes": ["The conductivity isn't settled, since in displacements as large as thermal motion's at 600 K the cubic forces are 31.3% of the harmonic ones, and we trust force constants of the lattice at rest only up to 30%. Its phonons' widths are on average 4.6% of their frequencies. The fitted force constants give no imaginary phonon.", "The solution itself came to 1.96 W/(m K), as a mean over directions. That and the figures below may be far off, and count as no values. In our tests, crystals that were too anharmonic mostly came out at 0.4 to 0.9 times their measured conductivities, but CuI at 4 times. The force constants were fitted to the forces in 150 randomly displaced supercells, with Born charges found by perturbation theory with r²SCAN.", "By direction, the solution came to 2.15 W/(m K) in the plane of a and b, and 1.58 along c.", "The heat capacity is 1.48 MJ/(m³ K). In displacements as large as classical thermal motion's, the cubic forces are 31% of the harmonic ones. The strongest bonds set that figure, which says little of a loosely held atom. Over all the modes, most of which carry little heat, the phonons' widths are on average 4.6% of their frequencies, and would be 2.8% without four-phonon scattering. Four-phonon collisions make 19% of the scattering of those that carry the heat.", "Half of the heat is carried by phonons below 37 cm⁻¹, and nine tenths below 73, in a spectrum that reaches 206. Half is carried by free paths of over 25 nm, in modes that hold 1.2% of the heat capacity. Half is carried by phonons that are faster than 1.9 km/s, and half by those that live longer than 12 ps. These medians follow whichever modes still carry the heat, so more scattering can raise them.", "By frequency, in steps of 10 cm⁻¹ from zero, the shares of the heat are 5, 18, 16, 18, 15, 12, 6, 3, 2 and 2%, with 4% above 100. By branch, counted from the lowest at each wavevector, the first 6 carry 33, 32, 25, 2, 4 and 2%, and the other 6 together 2%.", "These are the 8 modes with the largest shares of the heat on this mesh of 3,971 wavevectors, each with its number of equivalent wavevectors, its frequency, speed and lifetime, and their joint share: branch 1 at q = (1/19, 0, 0), ×6, 9 cm⁻¹, 2.0 km/s, 140 ps, 3.2%; branch 3 at q = (1/19, 0, 0), ×6, 19 cm⁻¹, 4.0 km/s, 28 ps, 2.6%; branch 2 at q = (1/19, 0, 0), ×6, 10 cm⁻¹, 2.2 km/s, 91 ps, 2.5%; branch 3 at q = (0, 1/19, 1/11), ×6, 23 cm⁻¹, 3.6 km/s, 35 ps, 2.2%; branch 1 at q = (1/19, 0, 1/11), ×6, 11 cm⁻¹, 1.7 km/s, 150 ps, 2.1%; branch 3 at q = (1/19, 0, 1/11), ×6, 26 cm⁻¹, 3.8 km/s, 22 ps, 1.6%; branch 3 at q = (0, 0, 1/11), ×2, 18 cm⁻¹, 4.0 km/s, 51 ps, 1.6%; branch 2 at q = (1/19, 0, 1/11), ×6, 14 cm⁻¹, 2.3 km/s, 61 ps, 1.5%. The modes nearest Γ also stand for the longer waves that the mesh misses, so their shares, and those of the lowest frequencies, depend on the mesh. The four-phonon rates are sampled at random, so the lifetime and share of a mode that is scattered mostly that way can be far off.", "It would be 23% higher without four-phonon scattering, the same with one isotope of each element, and 1% lower by relaxation times, which treat every collision as resisting the flow. Tunnelling between modes gives 7% of it, or 0.13 W/(m K), which is left out of the shares of the heat above. Our own correction for the longest sound waves, which phono3py's mesh samples poorly, gives 9% of the conductivity. In grains of 100 nm, whose walls scatter every phonon, it is 1.44 W/(m K), or 73% as much. That includes 0.13 W/(m K) of tunnelling, which was calculated again with the walls' scattering added to the modes' widths. Of the heat in those grains, tunnelling aside, half is carried below 43 cm⁻¹ and nine tenths below 87, and the lowest three branches carry 87%. With tunnelling, the conductivity within such a grain is 1.63 W/(m K) along a, 1.63 along b and 1.05 along c. Tunnelling isn't calculated again for the mean values without four-phonon scattering and with one isotope of each element, but is held at 0.13 W/(m K).", "By the fitted force constants, the lowest optical mode at Γ is 70 cm⁻¹, moving the atoms mostly perpendicular to c, with 59% of its kinetic energy on Te (36% on Te1 and 24% on Te2), 30% on Cu and 11% on Y; and the lowest mode of the waves that double the cell, at A, is 31 cm⁻¹, moving the atoms mostly perpendicular to c, with 61% of its kinetic energy on Te (31% on Te2 and 30% on Te1), 22% on Y and 18% on Cu. Under 40 cm⁻¹ the fit can be off by tens of cm⁻¹, and can hide a weak instability. A mode can be low because its atoms are heavy, so these shares needn't show which atom is held most loosely.", "At 600 K its phonons are strongly damped. Heat then also shifts their frequencies, which is left out, and can change the value by a third or more.", "A separate calculation of its harmonic spectrum, by frozen waves, found no imaginary mode at its own wavevectors.", "The remaining notes are on the crystal's structure and ground state.", "Another structure of this formula, one from the Materials Project in space group P2/m, lies 7 meV per atom below the crystal."]}, "run_times": {"this_property": ["Drawing of randomly displaced supercells: 1 s on 4 vCPUs (AMD EPYC).", "r²SCAN+rVV10 single point, 70 runs: from 8 s (24 atoms, 12 k-points) to 24 s (32 atoms, 3×3×3 k-mesh) on 16 vCPUs (AMD EPYC), summing to 14 min.", "r²SCAN+rVV10 single point, 84 runs: from 8 s (16 atoms, 2×2×2 k-mesh) to 24 s (28 atoms, 8 k-points) on 4 vCPUs (AMD EPYC), summing to 24 min.", "r²SCAN DFPT permittivity and Born charges with their ground state (4 atoms, 196 k-points, 700-point k-mesh for the density and further k-points of its own for the field's response): 65 s on 4 vCPUs (AMD EPYC).", "phono3py and FourPhonon, phonon Boltzmann transport with three-phonon scattering and randomly sampled four-phonon processes, after a fit of force constants to given forces (4 atoms, 3,971 three-phonon q-points): 5.0 min on 16 vCPUs (AMD EPYC).", "Together these used 6.6 vCPU-hours."]}}